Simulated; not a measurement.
{"material": "amorphous As₁₁Te₅₀Se₃₉", "nominal_atomic_percent": {"As": 11.0, "Se": 39.0, "Te": 50.0}, "how_its_cells_were_made": "A learned potential (a NEP) cooled 6 melts of about 100 atoms (starting temperature 1200 K) at 0.7 K/ps, under 0.3 GPa, and another, PET-MAD, annealed them. VASP, in r²SCAN+rVV10 without spin, then relaxed each glass's atoms and volume at 0 K. The melts were cooled under a load, which was chosen to bring six trial glasses near their measured densities. So fast a quench leaves more disorder than a real glass has, and the composition may really crystallise or unmix.", "cell": "Number 5 of 6. One cell's values scatter about the glass's.", "atoms_in_the_cell": {"As": 10, "Se": 38, "Te": 49}, "structure": {"method": "A learned potential's quench, last relaxed in r²SCAN+rVV10 by our DFT code.", "cubic_cell_side_angstrom": 14.705, "positions_angstrom": {"As": [[8.11, 6.62, 10.83], [6.99, 9.44, 12.74], [12.72, 7.89, 11.1], [0.55, 10.15, 5.3], [9.96, 3.47, 9.84], [0.46, 8.11, 8.12], [8.95, 10.91, 2.49], [8.19, 1.73, 12.77], [9.23, 4.48, 6.61], [13.85, 10.72, 12.49]], "Se": [[3.07, 3.89, 6.02], [2.33, 0.67, 1.55], [12.79, 8.57, 13.37], [2.82, 6.45, 9.86], [5.47, 9.0, 10.93], [7.72, 10.35, 5.87], [14.09, 5.89, 11.1], [12.67, 11.65, 8.34], [7.55, 3.13, 1.32], [13.82, 8.44, 6.11], [8.16, 6.56, 7.41], [3.51, 5.66, 2.64], [9.03, 1.56, 0.33], [7.72, 11.98, 0.76], [11.83, 11.93, 11.9], [8.72, 4.25, 4.26], [0.83, 12.58, 11.22], [12.09, 4.2, 3.3], [8.38, 14.08, 12.32], [1.15, 5.7, 14.51], [10.18, 13.02, 2.77], [10.3, 5.84, 10.35], [14.39, 9.53, 10.39], [11.11, 6.01, 6.17], [1.43, 5.81, 8.01], [14.14, 2.3, 11.15], [9.04, 8.54, 11.9], [11.13, 0.24, 9.83], [2.03, 9.1, 3.62], [10.3, 2.8, 12.16], [7.59, 3.1, 9.92], [2.19, 9.48, 7.42], [5.73, 0.3, 14.38], [13.1, 0.15, 11.1], [3.03, 12.64, 8.09], [1.34, 2.48, 9.76], [5.8, 9.19, 2.9], [4.78, 2.02, 11.96]], "Te": [[8.18, 0.79, 6.54], [4.11, 10.55, 4.29], [7.6, 5.29, 13.21], [10.33, 9.56, 0.69], [6.11, 7.37, 14.24], [2.64, 6.3, 4.96], [12.07, 1.02, 1.04], [13.09, 9.71, 3.38], [11.75, 13.9, 7.57], [14.59, 5.46, 4.09], [9.48, 7.09, 1.92], [8.26, 11.95, 9.39], [2.88, 11.04, 11.08], [0.64, 13.45, 8.36], [12.65, 5.28, 8.03], [5.09, 14.09, 5.27], [1.27, 1.68, 14.06], [7.98, 1.7, 3.78], [11.36, 12.42, 14.39], [5.61, 6.49, 7.61], [6.32, 13.92, 2.01], [4.38, 12.78, 12.86], [10.26, 9.95, 5.77], [10.17, 5.63, 14.48], [3.0, 12.05, 0.53], [3.55, 9.35, 0.21], [6.66, 9.8, 8.7], [12.2, 12.77, 4.3], [2.76, 3.85, 13.43], [13.66, 5.02, 13.45], [2.56, 13.26, 4.36], [11.93, 2.39, 5.16], [6.58, 14.01, 10.4], [13.99, 3.07, 6.75], [4.27, 0.2, 8.01], [2.97, 0.74, 10.8], [1.9, 8.93, 12.74], [14.18, 12.2, 0.28], [5.03, 2.8, 4.69], [0.6, 14.68, 5.7], [4.85, 4.94, 9.87], [10.73, 9.87, 8.48], [5.97, 5.24, 3.36], [13.93, 14.13, 2.4], [4.66, 1.83, 1.49], [6.97, 8.02, 4.86], [13.76, 3.16, 1.56], [14.13, 7.39, 2.19], [6.51, 2.86, 7.38]]}}, "density": {"method": "The volume that VASP's r²SCAN+rVV10 gave after the learned potential's quench.", "known_error": "It was about 4% under the measured density in 32 chalcogenide glasses and films.", "g_per_cm3": 5.22}, "thermal_conductivity": {"method": "Calculated by the harmonic theory of Allen and Feldman, in r²SCAN+rVV10 without spin, by our plane-wave PAW DFT code. That relaxed the cell's atoms again at its volume, to 0.003 eV/Å, and found its force constants by perturbation theory, at 300 eV and Γ. They were interpolated to 4×4×4 wavevectors, with the long-ranged forces of the Born charges. A mode's diffusivity sums its couplings to the others by the heat flux, and we gave that sum's delta function a Gaussian's standard deviation of 0.31 meV, which is four spacings of the lower half of the modes. The modes have Bose–Einstein statistics, and the structure is frozen at every temperature. Anharmonicity, the long free paths of sound waves, any electrons' heat and a film's interfaces are left out.", "known_error": "It usually reads low, and it failed its check on changes. For about 35 chalcogenide glasses and films at room temperature, it gave a median of about 0.75 of the measured value, and 0.6 to 1.15 for eight in ten. Most bulk selenides read about 0.7, as did Ge₂Sb₂Te₅, the best-measured film, while one laboratory's films and two Te-rich glasses mostly read high. It followed the changes among bulk Ge–Ga–Se glasses, but among like tellurides it did worse than assuming none. Other temperatures are unchecked, and many such glasses soften or crystallise below 600 K.", "at_300_k_w_per_m_k": 0.138, "along_x_y_and_z_at_300_k_w_per_m_k": [0.133, 0.136, 0.143], "by_temperature_w_per_m_k": {"100 K": 0.129, "150 K": 0.134, "200 K": 0.136, "250 K": 0.137, "300 K": 0.138, "400 K": 0.138, "500 K": 0.138, "600 K": 0.138}}, "dielectric_response": {"method": "Perturbation theory in r²SCAN+rVV10 by our DFT code, on one shifted k-point, with the ions' part from the harmonic modes at Γ. One soft mode can dominate that part in a cell.", "known_error": "These weren't checked against measurements, and defect levels in a quenched cell's gap can inflate them. In 99 chalcogenide cells the electronic constant was a median 6% above that of a method in VASP, and the static one 9%. In this cell, the program warned that the k-points may be too few for this response.", "electronic_dielectric_constant": 16.3, "static_dielectric_constant": 42.2, "mean_born_charges_e": {"As": 1.72, "Se": -1.28, "Te": 0.64}}, "run_times": ["r²SCAN+rVV10 relaxation, perturbation theory with a field and Allen–Feldman sums in our DFT code (97 atoms): 1,319 s on 16 vCPUs (AMD EPYC)."]}